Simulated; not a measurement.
{"formula": "CuP2", "space_group": "P2_1/c", "property": "Seebeck coefficient against doping and temperature", "of": {"carriers": "electrons"}, "method": {"name": "Boltzmann equation at a constant relaxation time, on HSE06's bands with spin–orbit coupling, as our own script fitted them to its levels and r²SCAN's", "program": "The DFT code and BoltzTraP2 26.3.1"}, "notes": ["BoltzTraP2 interpolated the bands from 591 k-points that symmetry leaves distinct, and misses further points near the edges by about 3 meV.", "Each mass is that of one parabolic band with as many electrons and the same conductivity or Seebeck coefficient.", "The values without an axis are for grains of all orientations side by side. In so low a symmetry the axes are the conductivity's principal ones, which are found anew at each doping and temperature.", "While one sign of carrier conducts, the coefficient depends on how the relaxation time changes with energy, and not on its length. The second set of values has scattering in proportion to the density of states, which in doped crystals missed measurements by more, nearly always falling short, and sometimes had the wrong sign.", "Doping only moves the Fermi level in the static crystal's bands, which is crude at 10²¹ per cm³. Phonon drag and polarons are left out, and whether the crystal can be so doped or so heated isn't calculated."], "caution": "Some of these results are doubtful; see the notes after them.", "values": {"net_doping_per_cm3": [1e+18, 1e+19, 1e+20, 1e+21], "seebeck_coefficient_microvolt_per_K": {"300 K": [-532, -336, -149, -40], "600 K": [-613, -415, -222, -88], "900 K": [-674, -477, -283, -135]}, "seebeck_coefficient_with_scattering_by_density_of_states_microvolt_per_K": {"300 K": [-488, -294, -121, 9], "600 K": [-572, -374, -182, -11], "900 K": [-614, -416, -220, -42]}, "seebeck_coefficient_by_axis_microvolt_per_K": {"best conducting": {"300 K": [-526, -329, -140, -35], "600 K": [-599, -402, -209, -77], "900 K": [-657, -459, -267, -127]}, "second": {"300 K": [-525, -328, -147, -53], "600 K": [-618, -420, -232, -110], "900 K": [-691, -495, -303, -158]}, "third": {"300 K": [-555, -357, -167, -33], "600 K": [-629, -430, -230, -76], "900 K": [-678, -481, -283, -117]}}, "conductivity_over_relaxation_time_1e18_per_ohm_m_s": {"300 K": [0.044, 0.44, 4.4, 35], "600 K": [0.042, 0.42, 4.1, 34], "900 K": [0.039, 0.38, 3.8, 32]}, "conductivity_over_relaxation_time_by_axis_1e18_per_ohm_m_s": {"best conducting": {"300 K": [0.061, 0.61, 5.9, 41], "600 K": [0.053, 0.53, 5.1, 39], "900 K": [0.046, 0.45, 4.4, 36]}, "second": {"300 K": [0.04, 0.39, 3.7, 34], "600 K": [0.037, 0.37, 3.6, 35], "900 K": [0.036, 0.36, 3.5, 34]}, "third": {"300 K": [0.032, 0.32, 3.5, 29], "600 K": [0.036, 0.36, 3.6, 28], "900 K": [0.034, 0.34, 3.4, 27]}}, "undoped_seebeck_coefficient_microvolt_per_K": {"900 K": 139}, "undoped_seebeck_coefficient_with_scattering_by_density_of_states_microvolt_per_K": {"900 K": -198}, "undoped_seebeck_coefficient_by_axis_microvolt_per_K": {"best conducting": {"900 K": 191}, "second": {"900 K": 246}, "third": {"900 K": -90}}, "undoped_conductivity_over_relaxation_time_1e18_per_ohm_m_s": {"900 K": 0.0014}, "undoped_conductivity_over_relaxation_time_by_axis_1e18_per_ohm_m_s": {"best conducting": {"900 K": 0.0016}, "second": {"900 K": 0.0015}, "third": {"900 K": 0.0011}}, "undoped_carriers_of_each_sign_per_cm3": {"900 K": 1.6e+16}, "fermi_level_above_the_conduction_band_bottom_eV": {"300 K": [-0.09, -0.03, 0.05, 0.27], "600 K": [-0.24, -0.12, 0.01, 0.25], "900 K": [-0.42, -0.24, -0.05, 0.21]}, "conductivity_mass_in_electron_masses": {"300 K": [0.63, 0.64, 0.65, 0.81], "600 K": [0.67, 0.67, 0.68, 0.83], "900 K": [0.73, 0.73, 0.75, 0.87]}, "seebeck_mass_in_electron_masses": {"300 K": [1.4, 1.4, 1.3, 1.3], "600 K": [1.3, 1.3, 1.2, 1.6], "900 K": [1.4, 1.4, 1.4, 1.8]}, "highest_power_factor_over_relaxation_time_1e10_W_per_m_K2_s": {"300 K": 9.7, "600 K": 26, "900 K": 59}, "doping_at_that_power_factor_per_cm3": {"300 K": 1e+20, "600 K": 1e+21, "900 K": 1e+21}, "seebeck_coefficient_at_that_power_factor_microvolt_per_K": {"300 K": -149, "600 K": -88, "900 K": -135}, "with_a_coefficient_of_at_least_100_microvolt_per_K": {"highest_power_factor_over_relaxation_time_1e10_W_per_m_K2_s": {"600 K": 23}, "doping_at_that_power_factor_per_cm3": {"600 K": 3e+20}, "seebeck_coefficient_at_that_power_factor_microvolt_per_K": {"600 K": -146}}, "gap_of_these_bands_eV": 1.52}, "structure": {"cell": {"a": 5.769, "b": 4.793, "c": 7.506, "beta": 112.53}, "sites": [["Cu", "4e", 0.1459, 0.0398, 0.42], ["P", "4e", 0.2448, 0.7202, 0.6996], ["P", "4e", 0.4072, 0.1164, 0.0807]], "relaxed_in": "r²SCAN", "starting_structure": "a measured one from the Crystallography Open Database"}, "ground_state": {"method": "r²SCAN", "program": "dft", "energy_above_hull_meV_per_atom": 0, "magnetic_order": "none"}, "notes_on_the_results": {"notes": ["The bands are r²SCAN's, corrected by a fit to HSE06's own levels at 53 k-points. Near the edges the fit misses a point that is left out of it by about 8 meV, on average.", "The bands have a gap of 1.52 eV, against a gap of 1.01 eV in r²SCAN with spin–orbit coupling.", "Within 0.3 eV of their bottom, the conduction bands have minima at a point near k = (0.07, 0, 0.18) (2 valleys), at a point near k = (0.01, 0, 0.15) (2 valleys, 0.25 eV higher) and at Γ (one valley, 0.28 eV higher). Here k is in the reciprocal axes of the conventional cell. Near the conduction band's bottom the fit misses one of HSE06's own levels by 29 meV, so a valley there may be only the fit's, and the electrons' masses and coefficients may be well off. Valleys with a barrier of under 15 meV between them count as one.", "The undoped values hang on the gap, and the coefficient above all on the assumption that electrons and holes have the same relaxation time. At 900 K the two sets disagree even in its sign, so the bands alone don't settle it. At 900 K they hold only for a perfect crystal, since a real one's defects can outnumber so few carriers. At 300 and 600 K the gap is too wide for the sums to give them.", "The highest power factor is sought among the dopings of 10¹⁷ to 10²¹ per cm³ that give the coefficient the carriers' own sign, and leave the Fermi level within 0.5 eV of the gap. At 600 and 900 K it is still rising at one of those limits. At 600 K its coefficient is under 100 μV/K in size, so the carriers' own conduction of heat would leave a poor thermoelectric.", "The remaining notes are on the crystal's structure and ground state.", "At its size, the gap in r²SCAN is typically 20 to 40% too narrow, by our tests, and can be under half the real one."], "on_the_method": {"known_error": "In our only tests with gaps over 1 eV in r²SCAN, on three oxides and TiCoSb, whose gaps reach 2.2 eV, it fell short of all 14 measured coefficients, typically by a third."}}, "run_times": {"this_property": ["r²SCAN+SOC single point with band energies, 10 runs (12 atoms, 48 k-points): from 9 s (bands at 11 k-points) to 38 s (bands at 96 k-points) on 16 vCPUs (AMD EPYC), summing to 4.0 min.", "Gaussian-process model of a hybrid's correction to the bands, 4 runs: 2 s each on 4 vCPUs (Intel Xeon), summing to 8 s.", "HSE06+SOC single point with band energies, 3 runs (12 atoms, 24 k-points, light settings): from 1.8 min to 2.6 min (both of those: bands at 12 k-points) on 16 vCPUs (AMD EPYC), summing to 6.4 min.", "BoltzTraP2, band interpolation and Boltzmann transport (12 atoms, 10 bands, 591 irreducible k-points): 7 s on 4 vCPUs (Intel Xeon).", "BoltzTraP2, band interpolation and search for valleys (12 atoms, 10 bands, 591 irreducible k-points): 5 s on 4 vCPUs (Intel Xeon).", "Together these used 2.8 vCPU-hours."]}}